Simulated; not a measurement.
{"formula": "PtVS4", "space_group": "P1", "property": "effective masses", "method": {"name": "r²SCAN+rVV10 without spin–orbit coupling or phonons, as the bare bands' conductivity masses, averaged over each edge's carriers at 300 K", "program": "The DFT code and BoltzTraP2 26.3.1", "known_error": "We have no test on magnets, whose masses depend strongly on the functional."}, "notes": ["A carrier's mass is the harmonic mean over directions.", "The distance to the next band is the least at one k-point, among the states within 0.1 eV of the edge.", "The moments are held in their order, which a real crystal may have lost at 300 K. Another order, even of nearly the same energy, can halve or double a heavy mass.", "The remaining notes are on the crystal's structure and ground state.", "Without a U, the gap in r²SCAN+rVV10 of a compound with moments on an open d shell can be several times too narrow.", "r²SCAN+rVV10 can choose the wrong magnetic order, or give one to a crystal that really has none."], "caution": "Some of these results are doubtful; see the notes after them.", "values": {"electron_mass_mₑ": 1.3, "electron_masses_by_direction_mₑ": {"at 6° from a": 0.47, "at 8° from b": 6.5, "at 8° from the normal to the ab plane": 13}, "electron_mass_within_layers_mₑ": 0.89, "electron_density_of_states_mass_mₑ": 2.6, "effective_density_of_conduction_states_at_300_K_per_cm3": 1.1e+20, "distance_to_the_next_conduction_band_of_its_spin_eV": 0.52, "hole_mass_mₑ": 1.7, "hole_masses_by_direction_mₑ": {"at 23° from [1−10]": 0.87, "at 12° from [11−1]": 2.4, "at 17° from [111]": 4.6}, "hole_mass_within_layers_mₑ": 1.3, "hole_density_of_states_mass_mₑ": 3.0, "effective_density_of_valence_states_at_300_K_per_cm3": 1.3e+20, "distance_to_the_next_valence_band_of_its_spin_eV": 0.24}, "structure": {"cell": {"a": 3.425, "b": 5.812, "c": 6.084, "alpha": 99.03, "beta": 105.39, "gamma": 92.63}, "sites": [["Pt", "1a", 0, 0, 0], ["V", "1a", 0.4147, 0.4601, 0.0148], ["S", "1a", 0.0854, 0.37, 0.2649], ["S", "1a", 0.3919, 0.1149, 0.7592], ["S", "1a", 0.5953, 0.8617, 0.2221], ["S", "1a", 0.8592, 0.6146, 0.787]], "relaxed_in": "r²SCAN+rVV10", "starting_structure": "a calculated one from the Alexandria database"}, "ground_state": {"method": "r²SCAN+rVV10", "program": "dft", "energy_above_hull_meV_per_atom": 73, "magnetic_order": "antiferromagnetic", "kind_of_order_is_decided_in_this_method": false}, "notes_on_the_results": {"notes": ["The gap of these bands, 0.36 eV, is well under HSE06's, 1.13, but HSE06 can overstate the gaps of such compounds, so either may be the nearer.", "The real crystal may be a metal, without these band edges.", "The magnetic cell is twice as large as the crystal's primitive cell. That folds the bands, so the next band can be the same one, brought from another wavevector.", "The remaining notes are on the crystal's structure and ground state.", "The magnetic order is undecided, since the lowest states are too close to rank with confidence.", "The gap depends on the order: in r²SCAN+rVV10 and on the same k-points, another state, with a net moment of 1.0 μB per formula unit, has a gap that is 0.19 eV narrower."]}, "run_times": {"this_property": ["r²SCAN+rVV10 single point with band energies, 6 runs (12 atoms, 165 k-points, spin-polarised): from 15 s (bands at 1 k-point) to 54 s (bands at 320 k-points) on 16 vCPUs (AMD EPYC), summing to 4.0 min.", "BoltzTraP2, band interpolation and Boltzmann transport (12 atoms, 6 bands, 637 irreducible k-points): 9 s on 4 vCPUs (AMD EPYC).", "Together these used 65 vCPU-minutes."]}}